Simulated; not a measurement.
{"formula": "C11H14ClN3O2S", "space_group": "P-1", "property": "spin–orbit splittings at the band edges", "method": {"name": "r²SCAN with spin–orbit coupling", "program": "dft", "known_error": "In our tests on 11 semiconductors with no atom heavier than tellurium, r²SCAN's split-off energies were typically 5% under the measured ones (in Carrier and Wei, arXiv:cond-mat/0403409), while its gaps are usually too narrow, and its spin splittings have had only one test against measurement (Sakano et al., arXiv:1205.3005)."}, "notes": ["The bands, and so the gap, were made self-consistent with spin–orbit coupling, with no atom moved.", "The crystal has an inversion, which with time reversal keeps every level twofold, so no band's spins are split.", "Coordinates of k are in the reciprocal axes of the conventional cell.", "The remaining notes are on the crystal's structure and ground state.", "In a crystal of molecules, the gap in r²SCAN+rVV10 was typically 35 to 45% narrower than by G₀W₀ in our tests."], "structure": {"cell": {"a": 6.782, "b": 6.831, "c": 14.586, "alpha": 98.56, "beta": 93.57, "gamma": 111.61}, "sites": [["C", "2i", -0.0335, 0.4498, 0.2335], ["C", "2i", -0.0122, 0.4236, 0.1389], ["C", "2i", 0.1512, 0.5464, 0.2968], ["C", "2i", 0.2037, 0.0167, 0.1701], ["C", "2i", 0.1891, 0.4944, 0.1083], ["C", "2i", 0.2687, 0.0112, 0.0721], ["C", "2i", 0.357, 0.6188, 0.2686], ["C", "2i", 0.372, 0.5926, 0.1727], ["C", "2i", 0.3992, 0.1256, 0.2426], ["C", "2i", 0.4497, 0.7063, 0.4209], ["C", "2i", 0.4899, 0.2129, 0.41], ["H", "2i", 0.1539, 0.6533, 0.912], ["H", "2i", 0.1299, 0.8633, 0.6047], ["H", "2i", 0.0966, 0.103, 0.179], ["H", "2i", 0.188, 0.6034, 0.7417], ["H", "2i", 0.1159, 0.8543, 0.1816], ["H", "2i", 0.1915, 0.1001, 0.6454], ["H", "2i", 0.1295, 0.9366, 0.0188], ["H", "2i", 0.1805, 0.0865, 0.3465], ["H", "2i", 0.2048, 0.4731, 0.0344], ["H", "2i", 0.257, 0.1438, 0.5017], ["H", "2i", 0.3567, 0.173, 0.0598], ["H", "2i", 0.3719, 0.9212, 0.0615], ["H", "2i", 0.4858, 0.2894, 0.232], ["H", "2i", 0.4906, 0.9578, 0.7648], ["O", "2i", 0.0706, 0.9739, 0.6111], ["O", "2i", 0.3156, 0.7149, 0.5958], ["N", "2i", 0.3388, 0.1314, 0.3365], ["N", "2i", 0.4165, 0.2134, 0.4971], ["N", "2i", 0.4766, 0.2923, 0.6601], ["S", "2i", 0.1716, 0.5968, 0.4181], ["Cl", "2i", 0.3774, 0.3147, 0.8644]], "relaxed_in": "r²SCAN+rVV10", "starting_structure": "a measured one from the Crystallography Open Database"}, "values": {"r²SCAN_gap_without_the_coupling_eV": 3.58, "r²SCAN_gap_with_the_coupling_eV": 3.58, "valence_top_at": "zone-boundary point k = (0, 0, 0.5)", "conduction_bottom_at": "Γ", "valence_spin_splitting_meV": 0, "valence_spin_splitting_coefficient_α_eV_Å": 0, "conduction_spin_splitting_meV": 0, "conduction_spin_splitting_coefficient_α_eV_Å": 0}, "ground_state": {"method": "r²SCAN+rVV10", "program": "dft", "energy_above_hull_meV_per_atom": 183, "magnetic_order": "none"}, "notes_on_the_results": {"notes": ["Without the coupling, neither edge is a threefold level that lies clear of the other bands, so no split-off energy is given.", "The remaining notes are on the crystal's structure and ground state.", "Its volume ends 8% smaller than in the measured structure from which it began. The calculation leaves out thermal and zero-point expansion."]}, "run_times": {"this_property": ["r²SCAN single point, 2 runs (64 atoms): 11 s (18 k-points) and 20 s (72 k-points) on 16 vCPUs (Intel Xeon).", "r²SCAN single point with band energies, 2 runs (64 atoms, 18 k-points): 15 s (bands at 66 k-points) and 25 s (bands at 37 k-points) on 16 vCPUs.", "r²SCAN+SOC single point with band energies (64 atoms, 18 k-points, with a search for the band edges over many further k-points): 27 s on 16 vCPUs (Intel Xeon).", "Together these used 26 vCPU-minutes."]}}